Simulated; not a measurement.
{"title": "SiH₃* → SiH₂* + H*, at two bonded surface atoms (Ga–H and N–SiH₃) on GaN(10-10)", "sort": "decomposition of an adsorbed fragment", "process": "epitaxy on GaN from the vapour, or its doping, pretreatment or contamination", "equation": "SiH₃* → SiH₂* + H*", "surface": "GaN(10-10): the unreconstructed m-plane. It is clean but for the reacting site. The site is two bonded surface atoms (Ga and N), of which the first bears H and the second SiH₃. In the equation, * marks a group on the surface.", "series": [{"series": "decomposition of an adsorbed fragment, as the reaction changes (crystal: GaN; face: (10-10); cover of the other sites: none; site: two bonded surface atoms; group's atom: the anion; other atom's group: H)", "what_changes": "the reaction", "here": "SiH₃* → SiH₂* + H*, at two bonded surface atoms (Ga–H and N–SiH₃)"}, {"series": "decomposition of an adsorbed fragment, as the crystal changes (reaction: SiH₃* → SiH₂* + H*; face: (10-10); cover of the other sites: none; site: two bonded surface atoms; group's atom: the anion; other atom's group: H)", "what_changes": "the crystal", "here": "GaN, at two bonded surface atoms (Ga–H and N–SiH₃)"}], "method": {"slab": "The slab has 6 atomic layers, and was built at the bulk's r²SCAN+rVV10 lattice constants. Its lowest two layers are held, as is the underside's ending of H. The top's reconstruction and cover were chosen, and weren't tested against others. For this record DFT relaxed all but the 48 held atoms of the slab's 117 (Ga₄₈SiN₄₈H₂₀), in a periodic cell of 12.71 by 10.35 Å at 90° (1.32 nm²) that is 22.5 Å high.", "dft": "Plane-wave PAW DFT in our DFT code, with a cutoff of 510 eV (around which the plane waves fade out), a 2×2 mesh of k-points shifted from Γ by 0.5 and 0.5 of a step, Gaussian smearing of 0.02 eV and a dipole correction. Structures were converged on r²SCAN+rVV10's own forces, to 0.03 eV/Å unless a doubt says otherwise, by our optimiser, in which a learned potential only chooses the next point. Each energy is then a single point with a search for lower electronic states, magnetic ones included. The values in HSE06-D3(BJ), rev-vdW-DF2, RPBE and ωB97M-V are such single points on r²SCAN+rVV10's structures, and not those methods' own minima or saddles. RPBE has no dispersion term, so can put a state that dispersion binds, as it does a large adsorbed molecule, far too high.", "search": "Paths were searched with the potential PET-MAD (PET-MAD-S 1.6, learned from r²SCAN without spin), with D3(BJ) added. From 12 choices of reacting atoms it relaxed 102 poses with the bonds half made, tried to climb from 16 of them to saddles, and drove the bonds from 10 other starts, and found 13 paths, repeats included. The choices were of these sorts: the group's H moves to a surface Ga atom that is three or more bonds from its site, and its Si atom bonds to a surface N atom that is two bonds from its site; the group's H moves to a surface Ga atom that is three or more bonds from its site, and its Si atom bonds to a surface Ga atom that is three or more bonds from its site; the group's H moves to a surface N atom that is two bonds from its site, and its Si atom bonds to a surface Ga atom that is three or more bonds from its site; the group's H moves to a surface N atom that is two bonds from its site, and its Si atom bonds to a surface N atom that is two bonds from its site. 3 of the lowest paths were then tried in DFT. The record gives one that runs downhill from the gas if there is one, and otherwise the lowest, preferring those without side reactions. Each saddle has a negative curvature in DFT, and was followed down on both sides. A lower path, or another reaction altogether, may exist.", "zero_point_terms": "They are harmonic, from the vibrations of 13 atoms at and around the reacting bonds, with all the others held. Each is for r²SCAN+rVV10's own states, and needn't suit a method whose value is between others.", "warnings": "The optimiser's points go through the program's interface for dynamics, which can warn of a trajectory's energy whenever the search jumps to an unrelated structure. A real change of electronic state at a given structure shows against its single point, and is then listed as a doubt."}, "known_errors": ["This sort of step missed our check against measurements. Against a barrier that we estimated from the measured lifetime of SiH₃ on Si(001) and an assumed prefactor, with zero-point terms added and the lowest of our mechanisms, r²SCAN+rVV10 was 0.34 eV too low (36% of its size). On the same structures the error was 0.34 eV (37%) in HSE06-D3(BJ), 0.53 eV (56%) in rev-vdW-DF2, 0.40 eV (43%) in RPBE.", "In 94 random steps of this kind, a second search with two to four times the tries found a path more than 0.1 eV lower, or one with no barrier, in 6, where barriers averaged 1.0 eV. Six slower ones hadn't ended, and neither search can find a mechanism that wasn't among its routes.", "On our structures, mostly of non-metals, VASP's single points repeated 133 of r²SCAN+rVV10's barriers to 0.008 eV on average (1% of their mean size), and 159 reaction energies to 0.012 eV (1%). A finer k-mesh moved such values by under 0.01 eV on average (under 1%), and by 0.17 eV at most.", "Energies are electronic ones, extrapolated to no smearing, with no zero-point, thermal or entropy terms and no spin–orbit coupling. They hold for this slab and coverage, and the slab's size wasn't varied for this case."], "reacting_bonds": {"site_and_mechanism": "the group's H moves to a surface Ga atom that is three or more bonds from its site, and its Si atom bonds to a surface N atom that is two bonds from its site", "bonds_to_form": ["H115–Ga10", "Si114–N7"], "bonds_to_break": ["Si114–H115"]}, "outcome": "One saddle was found on the path.", "values": [{"quantity": "barrier", "definition": "The energy of the saddle less that of the surface before the step.", "eV": {"r²SCAN+rVV10": 1.35, "HSE06-D3(BJ)": 1.36, "rev-vdW-DF2": 1.21, "RPBE": 1.18, "ωB97M-V": 1.42}, "agreement": "The slab's 4 methods with dispersion span 0.21 eV, or 16% of r²SCAN+rVV10's value.", "zero_point_term_to_add_eV": {"r²SCAN+rVV10": -0.05}}, {"quantity": "reverse barrier", "definition": "The energy of the saddle less that of the path's end.", "eV": {"r²SCAN+rVV10": 0.7, "HSE06-D3(BJ)": 0.73, "rev-vdW-DF2": 0.6, "RPBE": 0.59, "ωB97M-V": 0.85}, "agreement": "The slab's 4 methods with dispersion span 0.25 eV, or 36% of r²SCAN+rVV10's value.", "zero_point_term_to_add_eV": {"r²SCAN+rVV10": -0.04}}, {"quantity": "reaction energy", "definition": "The energy of the path's end less that of the surface before the step. It's negative where the step releases energy. The product is the minimum in which this path ends, and may not be the lowest.", "eV": {"r²SCAN+rVV10": 0.65, "HSE06-D3(BJ)": 0.64, "rev-vdW-DF2": 0.61, "RPBE": 0.59, "ωB97M-V": 0.57}, "agreement": "The slab's 4 methods with dispersion agree on the sign, and span 0.08 eV, or 12% of r²SCAN+rVV10's value. RPBE, without dispersion, has the same sign as r²SCAN+rVV10.", "zero_point_term_to_add_eV": {"r²SCAN+rVV10": -0.02}}, {"quantity": "reaction energy to the lowest product found", "definition": "The same equation's energy, to the lowest product of a separate search over sites and conformers, which a learned potential proposed and DFT relaxed. No path to that product was calculated. This case's series take this value. Its route or site, before it relaxed: the group's H moves to a surface N atom that is two bonds from its site, and its Si atom bonds to a surface Ga atom that is three or more bonds from its site. In it N7 is bonded to H117, Ga3, Ga28 and Ga27; Ga10 is bonded to N14, N30, N31 and Si114; Si114 is bonded to H115, H116, N6 and Ga10; H117 is bonded to N7.", "eV": {"r²SCAN+rVV10": -0.46, "HSE06-D3(BJ)": -0.55, "rev-vdW-DF2": -0.51, "RPBE": -0.56, "ωB97M-V": -0.49}, "agreement": "The slab's 4 methods with dispersion agree on the sign, and span 0.09 eV, or 20% of r²SCAN+rVV10's value. RPBE, without dispersion, has the same sign as r²SCAN+rVV10."}], "rate_constants": {"about": "log₁₀ of rates in s⁻¹ over one saddle at one site, by harmonic transition-state theory. Each takes its method's energies, and r²SCAN+rVV10's quantum vibrations of the atoms that the zero-point terms cover, with those under 50 cm⁻¹ raised to that. The spread is that of the methods with dispersion. It isn't the whole error, since tunnelling, other paths, anharmonic motion and the other atoms' entropy are left out. None is given where a barrier is too low for the theory, or from a molecule that the method binds by under 3kT. They haven't been checked against measurements, and aren't rates of growth or etching.", "tables": [{"of": "From the surface before the step over the saddle.", "rates": [{"celsius": 700, "log10_per_second": {"r²SCAN+rVV10": 5.7, "HSE06-D3(BJ)": 5.6, "rev-vdW-DF2": 6.4, "RPBE": 6.6, "ωB97M-V": 5.3}, "spread_in_decades": 1.1}, {"celsius": 900, "log10_per_second": {"r²SCAN+rVV10": 6.8, "HSE06-D3(BJ)": 6.8, "rev-vdW-DF2": 7.4, "RPBE": 7.6, "ωB97M-V": 6.5}, "spread_in_decades": 0.9}, {"celsius": 1100, "log10_per_second": {"r²SCAN+rVV10": 7.6, "HSE06-D3(BJ)": 7.6, "rev-vdW-DF2": 8.1, "RPBE": 8.3, "ωB97M-V": 7.4}, "spread_in_decades": 0.7}]}, {"of": "Backwards from the path's end over the saddle.", "rates": [{"celsius": 700, "log10_per_second": {"r²SCAN+rVV10": 9.2, "HSE06-D3(BJ)": 9.0, "rev-vdW-DF2": 9.6, "RPBE": 9.7, "ωB97M-V": 8.3}, "spread_in_decades": 1.3}, {"celsius": 900, "log10_per_second": {"r²SCAN+rVV10": 9.7, "HSE06-D3(BJ)": 9.6, "rev-vdW-DF2": 10.1, "RPBE": 10.2, "ωB97M-V": 9.1}, "spread_in_decades": 1.0}, {"celsius": 1100, "log10_per_second": {"r²SCAN+rVV10": 10.2, "HSE06-D3(BJ)": 10.0, "rev-vdW-DF2": 10.5, "RPBE": 10.6, "ωB97M-V": 9.6}, "spread_in_decades": 0.9}]}]}, "states": {"about": "All of these are r²SCAN+rVV10's, unless a key names another method. An atom's number is its place in the cell, and a bonded neighbour is any atom within about 1.3 times the sum of the covalent radii, which at a saddle can be a mere contact. Energies count from the surface before the step, with any arriving gas far away. An imaginary wavenumber is from DFT's curvature along a direction that the optimiser's model gave, so its size is a lower limit. Stiff vibrations are the harmonic ones above 1300 cm⁻¹, of the atoms around the reacting bonds alone. A slab's gap and edges are those of the whole thin slab at its k-points, surface states and underside included, so they aren't the material's own. Those points omit Γ, so they can overstate even the slab's gap, and serve only to compare states. The dipole is the whole cell's, and is positive where its positive end is on top.", "in_order": [{"state": "the surface before the step", "is": "a minimum", "energy_eV": 0.0, "lengths_Å": {"H115–Ga10": 1.98, "Si114–N7": 3.64, "Si114–H115": 1.55}, "stiff_vibrations_per_cm": [1836, 2248, 2261], "bonded_neighbours_Å": {"N7": "Ga3 1.82, Ga27 1.88, Ga28 1.89", "Ga10": "N14 1.81, N30 1.92, N31 1.92, H115 1.98", "Si114": "H117 1.48, H116 1.48, H115 1.55, N6 1.73", "H115": "Si114 1.55, Ga10 1.98"}, "bader_charges_e": {"N7": -1.59, "Ga10": 1.58, "Si114": 2.87, "H115": -0.69}, "gap_eV": {"r²SCAN+rVV10": 2.65, "HSE06-D3(BJ)": 3.5}, "band_edges_from_the_vacuum_eV": {"r²SCAN+rVV10": {"highest_filled": -5.71, "lowest_empty": -3.06}, "HSE06-D3(BJ)": {"highest_filled": -6.15, "lowest_empty": -2.65}}, "dipole_e_Å": 0.21}, {"state": "the path's start", "is": "a minimum", "energy_eV": 0.0, "lengths_Å": {"H115–Ga10": 1.98, "Si114–N7": 3.63, "Si114–H115": 1.55}}, {"state": "the saddle", "is": "a saddle", "energy_eV": 1.35, "lengths_Å": {"H115–Ga10": 1.75, "Si114–N7": 2.21, "Si114–H115": 1.79}, "angles_deg": {"Si114–H115–Ga10": 120, "H115–Si114–N7": 142}, "imaginary_wavenumber_per_cm": 165, "stiff_vibrations_per_cm": [1878, 2249], "bonded_neighbours_Å": {"N7": "Ga3 1.87, Ga27 1.97, Ga28 2.01, Si114 2.21", "Ga10": "H115 1.75, N14 1.84, N30 1.95, N31 1.99", "Si114": "H116 1.48, H117 1.52, H115 1.79, N6 1.80, N7 2.21, Ga27 2.48", "H115": "Ga10 1.75, Si114 1.79"}, "bader_charges_e": {"N7": -1.67, "Ga10": 1.57, "Si114": 2.81, "H115": -0.56}, "gap_eV": {"r²SCAN+rVV10": 2.3, "HSE06-D3(BJ)": 3.15}, "dipole_e_Å": 0.11}, {"state": "the path's end", "is": "a minimum", "energy_eV": 0.65, "lengths_Å": {"H115–Ga10": 1.55, "Si114–N7": 1.82, "Si114–H115": 3.07}, "stiff_vibrations_per_cm": [1969, 2212, 2251], "bonded_neighbours_Å": {"N7": "Si114 1.82, Ga3 1.90, Ga27 2.04, Ga28 2.05", "Ga10": "H115 1.55, N14 1.85, N30 2.01, N31 2.07", "Si114": "H117 1.48, H116 1.48, N6 1.79, N7 1.82, Ga27 2.47", "H115": "Ga10 1.55"}, "bader_charges_e": {"N7": -1.88, "Ga10": 1.5, "Si114": 2.95, "H115": -0.4}, "gap_eV": {"r²SCAN+rVV10": 1.87, "HSE06-D3(BJ)": 2.73}, "dipole_e_Å": 0.06}]}, "structures": {"about": "Positions in Å of the reacting groups and the atoms that hold them, with the vacuum along +z. The slab is periodic in its plane, so two bonded atoms may be printed a cell apart. The minima and saddles are r²SCAN+rVV10's.", "the path's start": "Ga3 7.93 2.71 13.63; N6 4.77 4.55 13.93; N7 7.93 4.51 13.89; Ga10 4.77 7.86 13.72; N14 4.77 9.67 13.88; Ga27 6.40 5.13 13.00; Ga28 9.53 5.13 13.09; N30 3.18 7.07 12.98; N31 6.35 7.07 12.98; Si114 4.77 5.22 15.53; H115 4.78 6.77 15.38; H116 3.53 4.96 16.30; H117 5.99 4.94 16.30", "the saddle": "Ga3 7.88 2.70 13.62; N6 4.98 4.60 13.93; N7 7.75 4.53 13.97; Ga10 4.78 7.79 13.87; N14 4.78 9.63 13.88; Ga27 6.39 5.16 12.70; Ga28 9.49 5.15 13.17; N30 3.19 7.07 13.01; N31 6.35 7.09 12.88; Si114 6.07 5.32 15.16; H115 4.96 6.73 15.26; H116 5.98 4.61 16.44; H117 7.07 6.45 15.35", "the path's end": "Ga3 7.90 2.63 13.57; N6 5.01 4.48 14.02; N7 7.77 4.48 13.96; Ga10 4.74 7.84 14.06; N14 4.76 9.68 13.82; Ga27 6.31 5.22 12.74; Ga28 9.52 5.15 13.14; N30 3.21 7.07 13.02; N31 6.34 7.11 12.96; Si114 6.39 4.64 15.14; H115 4.72 7.20 15.47; H116 6.45 3.51 16.10; H117 6.53 5.93 15.86"}, "run_times": ["relaxations with the learned potential PET-MAD and D3(BJ) (117 atoms): 51 s on 8 vCPUs (AMD EPYC).", "search for the step's paths with the learned potential PET-MAD and D3(BJ) (117 atoms): 2,312 s on 16 vCPUs (AMD EPYC).", "r²SCAN+rVV10 relaxation in our DFT code, with the learned potential PET-MAD choosing the steps, 3 runs (117 atoms): 78 to 282 s each on 16 vCPUs (AMD EPYC, Intel Xeon).", "r²SCAN+rVV10 single point in our DFT code, with a search for lower electronic states, 6 runs (117 atoms): 90 to 537 s each on 16 vCPUs (AMD EPYC, Intel Xeon).", "r²SCAN+rVV10 search for saddles and their ends in our DFT code, with the learned potential PET-MAD choosing the steps (117 atoms): 2,009 s on 16 vCPUs (AMD EPYC).", "rev-vdW-DF2 single point in our DFT code, with a search for lower electronic states, 2 runs (117 atoms): 64 to 90 s each on 16 vCPUs (AMD EPYC).", "RPBE single point in our DFT code, with a search for lower electronic states, 2 runs (117 atoms): 186 to 218 s each on 16 vCPUs (Intel Xeon).", "HSE06-D3(BJ) single point in our DFT code, with a search for lower electronic states (117 atoms): 1,312 s on 16 vCPUs (AMD EPYC).", "ωB97M-V single point in our DFT code, with a search for lower electronic states (117 atoms): 3,809 s on 16 vCPUs (AMD EPYC).", "rev-vdW-DF2 single points on 2 structures in our DFT code, with a search for lower electronic states (117 atoms): 156 s on 16 vCPUs (AMD EPYC).", "RPBE single points on 2 structures in our DFT code, with a search for lower electronic states (117 atoms): 136 s on 16 vCPUs (AMD EPYC).", "HSE06-D3(BJ) single points on 2 structures in our DFT code, with a search for lower electronic states (117 atoms): 1,706 s on 16 vCPUs (AMD EPYC).", "ωB97M-V single points on 2 structures in our DFT code, with a search for lower electronic states (117 atoms): 10,520 s on 16 vCPUs (Intel Xeon).", "r²SCAN+rVV10 force constants by finite differences in our DFT code, 3 runs (117 atoms): 819 to 1,415 s each on 16 vCPUs (AMD EPYC, Intel Xeon).", "search for the lowest product with the learned potential PET-MAD and D3(BJ) (117 atoms): 538 s on 16 vCPUs (AMD EPYC).", "HSE06-D3(BJ) single point in our DFT code, with a search for lower electronic states (117 atoms): 25 s on one H100.", "ωB97M-V single point in our DFT code, with a search for lower electronic states (117 atoms): 53 s on one H100."]}